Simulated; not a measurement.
{"formula": "TiVRuAl", "space_group": "F-43m", "property": "magnetocrystalline anisotropy and orbital moments", "method": {"name": "r²SCAN with spin–orbit coupling, by second variation with a local stand-in for r²SCAN's exchange–correlation kernel in the spins' response", "program": "dft", "known_error": "We haven't tested its orbital moments against measurements."}, "notes": ["Orbital moments are means over a site's atoms, within atomic spheres, in second variation, and positive where parallel to the atom's spin.", "The finest k-mesh has 729 points, with 45 empty bands and a smearing of 0.1 eV.", "The remaining notes are on the crystal's structure and ground state.", "r²SCAN can give a metal moments that are too large, or that the real one lacks, and can choose the wrong order."], "structure": {"cell": {"a": 6.142}, "sites": [["Ti", "4a", 0, 0, 0], ["V", "4c", 0.25, 0.25, 0.25], ["Ru", "4d", 0.75, 0.75, 0.75], ["Al", "4b", 0.5, 0.5, 0.5]], "relaxed_in": "r²SCAN", "starting_structure": "a calculated one from the Alexandria database"}, "values": {"anisotropy_constant_MJ_per_m3": null, "spin_magnetisation_T": 0.51, "orbital_moments_μB": {"spins along a": {"Ti": -0.007, "V": -0.02, "Ru": 0.017}}}, "ground_state": {"method": "r²SCAN", "program": "dft", "energy_above_hull_meV_per_atom": 46, "magnetic_order": "ferromagnetic"}, "notes_on_the_results": {"notes": ["Spin–orbit coupling is added to the collinear state by second variation. In r²SCAN the spin moments within atomic spheres are Ti 0.29, V 2.01, Ru −0.16 μB.", "The crystal and its order are cubic, so to second order in the coupling no direction is favoured. The fourth-order constant that is left isn't calculated. In a metal it is usually some hundredths of a MJ/m³, but can be much more where an atom has a large orbital moment."]}, "run_times": {"this_property": ["r²SCAN single point with force-theorem magnetic anisotropy (4 atoms, 9×9×9 k-mesh, spin-polarised): 14 s on 4 vCPUs (AMD EPYC)."]}}